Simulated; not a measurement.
{"subject": "A step of wet etching: the Si–H bond of SiH₂(CH₃)–H, attacked in water by F⁻, with 3 further water molecules", "context": "The cluster is a free molecule that stands for one site of hydrogen-rich SiC or SiCO, with no lattice to hold it. The etchant is met in ammonium fluoride and buffered HF. Clusters and etchants are crossed systematically, so this needn't be a workable etch, and one step's rate isn't a film's etch rate.", "cluster_smiles": "C[SiH2:1][H:2]", "etchant_smiles": "[F-:3]", "numbered_atoms": "1 is the centre, 2 leaves it, and 3 or an atom like it attacks. Protons on N, O, S and halogens are free to move, so the names are of the starting forms.", "total_charge": -1, "method": {"search": "A learned potential (OrbMol-v2), with a correction for the solvent that we fitted to DFT, searched at random for the complexes, intermediates and saddles, with protons passing directly or by way of the other molecules. It kept only paths on which the named etchant breaks the named bond, though a water may bind the centre too, and which leave the cluster's other bonds whole. So an attack by another of the molecules, on another bond or on a capping group may be faster. Most of that search ran on a quicker network that we taught to copy the potential, which then refined the lowest. All structures are closed shells, so no path by way of radicals, or of the solid's own electrons and holes, was searched.", "structures_and_vibrations": "B3LYP-D4 in PySCF, in a C-PCM continuum of water with SMD's radii (but at least 2 Å for metals), then converged the lowest candidates, followed each saddle downhill to both its ends by relaxations in short steps, and gave the vibrations, by differences of its forces. Its basis is def2-SVP on H to F, and def2-TZVP on heavier atoms without the main groups' f functions, with diffuse functions on N, chalcogens and halogens. Every structure, vibration and energy here is from DFT or beyond. ", "energies": "Final energies are single points by PySCF, in the def2-TZVPD basis with density fitting, in SMD's continuum of water at 25 °C, with SMD18's radii for Br and I and at least 2 Å for each metal. Elements past Kr have def2's scalar-relativistic core potentials, and there is no other relativity, no spin–orbit coupling and no counterpoise correction. The second continuum is C-PCM, with 1.2 times the van der Waals radii (1.32 Å for H, and at least 2.4 Å for metals) and no surface tensions. The values in a vacuum are on the same structures. There most ions with two or more negative charges don't bind their last electrons, which only the basis holds in. CCSD(T) is a composite estimate of its basis limit in a vacuum, with ωB97M-V's solvation energy added: Hartree–Fock in quadruple zeta, MP2's correlation extrapolated from triple and quadruple zeta (both by PySCF), and Psi4's DLPNO-CCSD(T) less its local MP2 in triple zeta, with its normal cut-offs, but for a tight one on pairs and looser ones on triples. The bases are jun-cc-pV(n+d)Z for H, B to F and Al to Cl, cc-pwCVnZ for the d block, and aug-cc-pwCVnZ less its highest diffuse shell for the heavier p block, with core potentials from Cu on. The d block's outer cores and the heavier p block's d shells are correlated, and other cores are frozen. On 14 small reactions of ours, the local approximation was 0.014 eV (0.6% of their mean size) from canonical CCSD(T) on average, and at most 0.04 eV (3%), and bound every complex a little too weakly.", "charges_and_bond_orders": "Charges, Wiberg's bond orders (both in intrinsic atomic orbitals) and frontier levels are ωB97M-V's in SMD. Atoms are numbered by their lines in that point's own structure, and angles are in degrees.", "free_energies": "A free energy adds to each method's energy the zero-point and thermal terms of a rigid rotor and harmonic oscillator, with Grimme's free-rotor entropy for soft modes, at 1 mol/L. Each state is the lowest arrangement that was found for it, with no symmetry number or entropy of conformers, so values are for one bond. Changes of conformer and of hydrogen bonds, the moves of protons away from an intermediate's centre or within the reactants' and products' complexes, and a metal's uptake of water are all taken to be fast.", "barriers_and_rates": "The barrier is the largest rise in free energy along the path, from the separate reactants, their complex, or any intermediate that is reached before that rise's top. B3LYP-D4, with estimated thermal terms, judges which minima off the path are so reached. But where such a minimum seemed deep enough to raise the barrier, and its way in lay within about 30 kJ/mol of that top, ωB97M-V at 25 °C settles it for all methods. Every method's barrier is along the path that is lowest by ωB97M-V, which needn't be its own lowest. Rates are Eyring's, with no tunnelling or recrossing. The continuum is that of pure water at 25 °C at every temperature, which is a rough stand-in for a hot or concentrated bath, and its own entropy is counted in the energy. Bringing molecules together costs a gas's entropy here, so a barrier from the separate reactants probably grows too fast with temperature, by roughly 15 kJ/mol in 100 K, and these rates give no reliable activation energy."}, "known_errors": "These calculations missed their check against measurements, in every method. On 31 measured rates of molecules in water, ωB97M-V's barriers are 13 kJ/mol (17%) off on average, which is over a hundredfold in rate. It orders 49 of 53 clearly different pairs of molecules' rates rightly, but its differences are about as far off as the measured ones are large. Against 19 etch rates of Si, Ge and their compounds, each taken as one site's barrier, it's 27 kJ/mol (30%) off, and orders only 16 of 21 clear pairs rightly, so it doesn't predict selectivities. Its 22 activation energies are 30 kJ/mol (51%) too low on average. No molecule tested an oxidation, fluoride's attack on Si, or any bond of Si or Ge but Si–O, and nothing tested HfO₂, ZrO₂, a low-k film or any III–V compound but AlN. For Si–Si and Si–H bonds, ωB97M-V's barriers are 4 kJ/mol (5%) off on average against five etch rates of silicon, in baths with no oxidant. In our own tests, three new searches in place of the one, with an earlier and less thorough way of following them up, moved 102 barriers by 4 kJ/mol (6%) on average, 13 of them by over 10, and by at most 26. Converging and vibrating the structures again in a triple-zeta basis on every atom moved 21 smaller cases' barriers by 1.2 kJ/mol (1.4%) on average, and by at most 4. The forces leave out the grid's response. Adding it, on a finer grid, moved 34 structures' free energies by 0.3 kJ/mol on average (0.4% of a typical barrier), and by at most 3.", "separate_reactants": {"about": "The zero of every level is the cluster alone at 1 mol/L, and the etchant together with its waters at 1 mol/L, each in the continuum.", "cluster": {"centre": "Si2", "centre's_charge": 0.82, "centre's_neighbours": [{"atoms": "Si2–H6", "group": "H, which leaves", "length_ang": 1.488, "bond_order": 0.95, "charge": -0.17}, {"atoms": "Si2–C1", "group": "CH₃", "length_ang": 1.869, "bond_order": 0.91, "charge": -0.89, "angle_from_the_leaving_atom": 111}, {"atoms": "Si2–H7", "group": "H", "length_ang": 1.488, "bond_order": 0.95, "charge": -0.17, "angle_from_the_leaving_atom": 108}, {"atoms": "Si2–H8", "group": "H", "length_ang": 1.488, "bond_order": 0.95, "charge": -0.17, "angle_from_the_leaving_atom": 108}], "highest_filled_eV": -11.282, "lowest_empty_eV": 1.34}, "etchant_with_its_waters": {"molecules": "F⁻ + 3 H₂O", "highest_filled_eV": -11.043, "imaginary_modes_counted_as_real_per_cm": ["44i"]}}, "mechanism": "associative: the centre takes a new group, and the bond breaks afterwards", "lowest_path_found": [{"point": "the reactants' complex", "molecules": "SiCH₆ + F⁻ + 3 H₂O", "free_energy_at_25_C_kJ_per_mol": {"ωB97M-V": 30.9, "PBE0-D3(BJ)": 30.2, "r²SCAN-D4": 29.5, "LC-ωPBE-D3(BJ)": 31.6, "CCSD(T)": 32.1, "ωB97M-V in C-PCM": 36.9}, "energy_without_thermal_terms_by_ωB97M-V_kJ_per_mol": -15.2, "centre": "Si2", "centre's_charge": 0.81, "centre's_neighbours": [{"atoms": "Si2–H3", "group": "H, which leaves", "length_ang": 1.488, "bond_order": 0.94, "charge": -0.16}, {"atoms": "Si2–C1", "group": "CH₃", "length_ang": 1.868, "bond_order": 0.91, "charge": -0.89, "angle_from_the_leaving_atom": 111}, {"atoms": "Si2–H11", "group": "H", "length_ang": 1.489, "bond_order": 0.94, "charge": -0.17, "angle_from_the_leaving_atom": 107}, {"atoms": "Si2–H12", "group": "H", "length_ang": 1.487, "bond_order": 0.95, "charge": -0.16, "angle_from_the_leaving_atom": 108}], "imaginary_modes_counted_as_real_per_cm": ["39i"]}, {"point": "saddle 1", "what": "Between the two ends of its descents, Si2–F4 forms.", "unstable_mode_per_cm": "106i", "that_mode_mostly_changes": ["Si2–F4"], "free_energy_at_25_C_kJ_per_mol": {"ωB97M-V": 74.6, "PBE0-D3(BJ)": 77.0, "r²SCAN-D4": 74.6, "LC-ωPBE-D3(BJ)": 81.3, "CCSD(T)": 80.7, "ωB97M-V in C-PCM": 70.4}, "energy_without_thermal_terms_by_ωB97M-V_kJ_per_mol": 15.7, "centre": "Si2", "centre's_charge": 0.86, "centre's_neighbours": [{"atoms": "Si2–H3", "group": "H, which leaves", "length_ang": 1.491, "bond_order": 0.9, "charge": -0.2}, {"atoms": "Si2–C1", "group": "CH₃", "length_ang": 1.881, "bond_order": 0.88, "charge": -0.88, "angle_from_the_leaving_atom": 118}, {"atoms": "Si2–F4", "group": "F", "length_ang": 2.191, "bond_order": 0.17, "charge": -0.74, "hydrogen_bonds_accepted": 1, "angle_from_the_leaving_atom": 79}, {"atoms": "Si2–H11", "group": "H", "length_ang": 1.486, "bond_order": 0.93, "charge": -0.18, "angle_from_the_leaving_atom": 117}, {"atoms": "Si2–H12", "group": "H", "length_ang": 1.533, "bond_order": 0.84, "charge": -0.27, "angle_from_the_leaving_atom": 97}]}, {"point": "intermediate 1", "what": "an adduct", "molecules": "SiCH₆F⁻ + 3 H₂O", "free_energy_at_25_C_kJ_per_mol": {"ωB97M-V": 65.8, "PBE0-D3(BJ)": 70.0, "r²SCAN-D4": 65.5, "LC-ωPBE-D3(BJ)": 73.8, "CCSD(T)": 71.5, "ωB97M-V in C-PCM": 60.5}, "energy_without_thermal_terms_by_ωB97M-V_kJ_per_mol": 4.7, "centre": "Si2", "centre's_charge": 0.89, "centre's_neighbours": [{"atoms": "Si2–H3", "group": "H, which leaves", "length_ang": 1.576, "bond_order": 0.76, "charge": -0.31}, {"atoms": "Si2–C1", "group": "CH₃", "length_ang": 1.891, "bond_order": 0.86, "charge": -0.88, "angle_from_the_leaving_atom": 94}, {"atoms": "Si2–F4", "group": "F", "length_ang": 1.946, "bond_order": 0.27, "charge": -0.7, "hydrogen_bonds_accepted": 1, "angle_from_the_leaving_atom": 175}, {"atoms": "Si2–H11", "group": "H", "length_ang": 1.493, "bond_order": 0.91, "charge": -0.2, "angle_from_the_leaving_atom": 94}, {"atoms": "Si2–H12", "group": "H", "length_ang": 1.494, "bond_order": 0.9, "charge": -0.21, "angle_from_the_leaving_atom": 92}]}, {"point": "saddle 2", "what": "Between the two ends of its descents, Si2–H3 breaks and H14 moves from O5 to H3.", "unstable_mode_per_cm": "692i", "that_mode_mostly_changes": ["O5–H14", "H3–H14", "Si2–H3"], "free_energy_at_25_C_kJ_per_mol": {"ωB97M-V": 108.9, "PBE0-D3(BJ)": 101.5, "r²SCAN-D4": 90.6, "LC-ωPBE-D3(BJ)": 113.7, "CCSD(T)": 116.3, "ωB97M-V in C-PCM": 105.8}, "energy_without_thermal_terms_by_ωB97M-V_kJ_per_mol": 62.1, "centre": "Si2", "centre's_charge": 1.16, "centre's_neighbours": [{"atoms": "Si2–H3", "group": "H₂, which leaves", "length_ang": 1.972, "bond_order": 0.25, "charge": -0.27}, {"atoms": "Si2–C1", "group": "CH₃", "length_ang": 1.873, "bond_order": 0.86, "charge": -0.9, "angle_from_the_leaving_atom": 86}, {"atoms": "Si2–F4", "group": "F", "length_ang": 1.7, "bond_order": 0.49, "charge": -0.66, "hydrogen_bonds_accepted": 0, "angle_from_the_leaving_atom": 173}, {"atoms": "Si2–H11", "group": "H", "length_ang": 1.482, "bond_order": 0.9, "charge": -0.19, "angle_from_the_leaving_atom": 78}, {"atoms": "Si2–H12", "group": "H", "length_ang": 1.481, "bond_order": 0.9, "charge": -0.2, "angle_from_the_leaving_atom": 81}], "other_changing_bonds": [{"atoms": "H3–H14", "length_ang": 0.95, "bond_order": 0.53}, {"atoms": "O5–H14", "length_ang": 1.328, "bond_order": 0.34}]}, {"point": "the products' complex", "molecules": "SiCH₆OF⁻ + H₂ + 2 H₂O", "free_energy_at_25_C_kJ_per_mol": {"ωB97M-V": -15.8, "PBE0-D3(BJ)": -3.2, "r²SCAN-D4": -15.0, "LC-ωPBE-D3(BJ)": -6.9, "CCSD(T)": -13.6, "ωB97M-V in C-PCM": -24.0}, "energy_without_thermal_terms_by_ωB97M-V_kJ_per_mol": -53.3, "centre": "Si2", "centre's_charge": 1.25, "centre's_neighbours": [{"atoms": "Si2–H3", "group": "H₂, which leaves", "length_ang": 3.568, "bond_order": 0, "charge": 0.0}, {"atoms": "Si2–C1", "group": "CH₃", "length_ang": 1.888, "bond_order": 0.82, "charge": -0.9}, {"atoms": "Si2–F4", "group": "F", "length_ang": 1.793, "bond_order": 0.41, "charge": -0.71, "hydrogen_bonds_accepted": 0}, {"atoms": "Si2–O7", "group": "OH", "length_ang": 1.865, "bond_order": 0.46, "charge": -0.87, "hydrogen_bonds_accepted": 2}, {"atoms": "Si2–H11", "group": "H", "length_ang": 1.495, "bond_order": 0.87, "charge": -0.24}, {"atoms": "Si2–H12", "group": "H", "length_ang": 1.492, "bond_order": 0.87, "charge": -0.23}], "imaginary_modes_counted_as_real_per_cm": ["19i"]}], "barrier": {"at_25_C_kJ_per_mol": {"ωB97M-V": 108.9, "PBE0-D3(BJ)": 101.5, "r²SCAN-D4": 90.6, "LC-ωPBE-D3(BJ)": 113.7, "CCSD(T)": 116.3, "ωB97M-V in C-PCM": 105.8}, "range_over_the_methods_kJ_per_mol": 25.7, "that_range_as_percent_of_ωB97M-V's_barrier": 24, "by_ωB97M-V_it_runs": "from the separate reactants to saddle 2", "its_parts_by_ωB97M-V_kJ_per_mol": {"energy_in_a_vacuum": 7.8, "the_continuum": 54.3, "zero_point_energy": -1.9, "thermal_enthalpy": -2.0, "minus_T_times_entropy": 50.6}, "the_same_rise_by_the_structures'_B3LYP-D4_kJ_per_mol": 120.2}, "rates": [{"celsius": 25, "barrier_by_ωB97M-V_kJ_per_mol": 108.9, "log10_of_the_rate_per_second_with_1_mol_per_L_of_etchant": {"ωB97M-V": -6.3, "PBE0-D3(BJ)": -5.0, "r²SCAN-D4": -3.1, "LC-ωPBE-D3(BJ)": -7.1, "CCSD(T)": -7.6, "ωB97M-V in C-PCM": -5.7}, "log10_of_the_dilute_rate_constant_from_the_separate_reactants_by_ωB97M-V_L_per_mol_s": -6.3}, {"celsius": 80, "barrier_by_ωB97M-V_kJ_per_mol": 118.2, "log10_of_the_rate_per_second_with_1_mol_per_L_of_etchant": {"ωB97M-V": -4.6, "PBE0-D3(BJ)": -3.5, "r²SCAN-D4": -1.9, "LC-ωPBE-D3(BJ)": -5.3, "CCSD(T)": -5.7, "ωB97M-V in C-PCM": -4.2}}], "another_path": {"mechanism": "associative: the centre takes a new group, and the bond breaks afterwards", "points": ["the reactants' complex", "saddle 1", "intermediate 1", {"point": "held point 1", "what": "No lower saddle was found for this part, in which Si2–H3 breaks. In its place this is the structure relaxed with Si2–H3 held apart, from which DFT falls to the bonded side when it's let go.", "force_left_on_that_bond_eV_per_ang": 0.04, "free_energy_at_25_C_kJ_per_mol": {"ωB97M-V": 91.2, "PBE0-D3(BJ)": 90.2, "r²SCAN-D4": 85.6, "LC-ωPBE-D3(BJ)": 98.5, "CCSD(T)": 99.3, "ωB97M-V in C-PCM": 95.3}, "energy_without_thermal_terms_by_ωB97M-V_kJ_per_mol": 55.7, "note": "By ωB97M-V, with the thermal terms, it lies under a neighbouring minimum, and so is no barrier from that side.", "centre": "Si2", "centre's_charge": 1.26, "centre's_neighbours": [{"atoms": "Si2–H3", "group": "H, which leaves", "length_ang": 3.019, "bond_order": 0.06, "charge": -0.51}, {"atoms": "Si2–C1", "group": "CH₃", "length_ang": 1.853, "bond_order": 0.87, "charge": -0.92, "angle_from_the_leaving_atom": 85}, {"atoms": "Si2–F4", "group": "F", "length_ang": 1.651, "bond_order": 0.58, "charge": -0.61, "hydrogen_bonds_accepted": 0, "angle_from_the_leaving_atom": 168}, {"atoms": "Si2–H11", "group": "H", "length_ang": 1.478, "bond_order": 0.9, "charge": -0.19, "angle_from_the_leaving_atom": 71}, {"atoms": "Si2–H12", "group": "H", "length_ang": 1.477, "bond_order": 0.91, "charge": -0.18, "angle_from_the_leaving_atom": 70}]}, {"point": "intermediate 2", "what": "an intermediate with the bond broken and a new group on the centre", "molecules": "SiCH₅F + H⁻ + 3 H₂O", "free_energy_at_25_C_kJ_per_mol": {"ωB97M-V": 104.3, "PBE0-D3(BJ)": 105.5, "r²SCAN-D4": 97.3, "LC-ωPBE-D3(BJ)": 116.0, "CCSD(T)": 113.6, "ωB97M-V in C-PCM": 97.7}, "energy_without_thermal_terms_by_ωB97M-V_kJ_per_mol": 56.8, "centre": "Si2", "centre's_charge": 1.29, "centre's_neighbours": [{"atoms": "Si2–H3", "group": "H, which leaves", "length_ang": 3.867, "bond_order": 0, "charge": -0.64}, {"atoms": "Si2–C1", "group": "CH₃", "length_ang": 1.846, "bond_order": 0.88, "charge": -0.92, "angle_from_the_leaving_atom": 79}, {"atoms": "Si2–F4", "group": "F", "length_ang": 1.645, "bond_order": 0.59, "charge": -0.59, "hydrogen_bonds_accepted": 1, "angle_from_the_leaving_atom": 76}, {"atoms": "Si2–H11", "group": "H", "length_ang": 1.479, "bond_order": 0.91, "charge": -0.18, "angle_from_the_leaving_atom": 57}, {"atoms": "Si2–H12", "group": "H", "length_ang": 1.481, "bond_order": 0.9, "charge": -0.18, "angle_from_the_leaving_atom": 166}]}, {"point": "saddle 3", "what": "Between the two ends of its descents, H16 moves from O6 to H3.", "unstable_mode_per_cm": "1337i", "that_mode_mostly_changes": ["H3–H16", "O6–H16"], "free_energy_at_25_C_kJ_per_mol": {"ωB97M-V": 111.1, "PBE0-D3(BJ)": 108.4, "r²SCAN-D4": 95.5, "LC-ωPBE-D3(BJ)": 121.5, "CCSD(T)": 120.6, "ωB97M-V in C-PCM": 107.3}, "energy_without_thermal_terms_by_ωB97M-V_kJ_per_mol": 70.4, "centre": "Si2", "centre's_charge": 1.29, "centre's_neighbours": [{"atoms": "Si2–H3", "group": "H₂, which leaves", "length_ang": 4.908, "bond_order": 0, "charge": -0.48}, {"atoms": "Si2–C1", "group": "CH₃", "length_ang": 1.845, "bond_order": 0.88, "charge": -0.92, "angle_from_the_leaving_atom": 42}, {"atoms": "Si2–F4", "group": "F", "length_ang": 1.646, "bond_order": 0.59, "charge": -0.59, "hydrogen_bonds_accepted": 1, "angle_from_the_leaving_atom": 87}, {"atoms": "Si2–H11", "group": "H", "length_ang": 1.48, "bond_order": 0.91, "charge": -0.18, "angle_from_the_leaving_atom": 86}, {"atoms": "Si2–H12", "group": "H", "length_ang": 1.481, "bond_order": 0.91, "charge": -0.18, "angle_from_the_leaving_atom": 155}], "other_changing_bonds": [{"atoms": "H3–H16", "length_ang": 1.054, "bond_order": 0.5}, {"atoms": "O6–H16", "length_ang": 1.211, "bond_order": 0.43}]}, "the products' complex"], "barrier_at_25_C_kJ_per_mol": {"ωB97M-V": 111.1, "PBE0-D3(BJ)": 108.4, "r²SCAN-D4": 97.3, "LC-ωPBE-D3(BJ)": 121.5, "CCSD(T)": 120.6, "ωB97M-V in C-PCM": 107.3}}, "net_reaction": {"about": "That bond's reaction with the neutral reagent, between separate molecules in the continuum with no explicit water, each at 1 mol/L but for water, which is pure. Against eight measured equilibria, ωB97M-V's net reactions are 28 kJ/mol (109%) too favourable for the four in which HF replaces a borate's OH, and 6 (47%) off on average for the rest. Against the NBS tables (Wagman et al., J. Phys. Chem. Ref. Data 11, Suppl. 2, 1982), ωB97M-V in SMD hydrates a lone HF 14 kJ/mol (43%) too weakly, and a water 4 kJ/mol (16%) too strongly, which by itself makes the side with HF too high.", "smiles": "C[SiH3] + F >> C[SiH2]F + [H][H]", "free_energy_at_25_C_kJ_per_mol": {"ωB97M-V": -102.1, "PBE0-D3(BJ)": -92.7, "r²SCAN-D4": -107.4, "LC-ωPBE-D3(BJ)": -97.0, "CCSD(T)": -100.7, "ωB97M-V in C-PCM": -106.3}, "energy_without_thermal_terms_by_ωB97M-V_kJ_per_mol": -98.1}, "other_saddles_or_held_points": {"about": "These are the structures' own B3LYP-D4 energies, with no thermal terms, above the reactants' complex. None is on the paths above.", "list": [{"between": ["the reactants' complex", "the products' complex"], "is_a_saddle": true, "energy_kJ_per_mol": 118.1, "changing_bonds_ang": ["Si–H 2.06", "H–H 1.00", "O–H 1.26"]}]}, "starts_in_the_search": 10120, "series": ["Si–H, with H or CH₃ on the centre, in which what changes is the number of CH₃ groups on the centre", "SiH₂(CH₃)–H with each etchant"], "structures_ang": {"the separate cluster": ["C 0.059 -0.837 -0.526", "Si -0.052 0.743 0.467", "H -0.906 -1.060 -1.009", "H 0.827 -0.749 -1.311", "H 0.325 -1.686 0.125", "H -0.410 1.898 -0.400", "H 1.245 1.055 1.125", "H -1.087 0.636 1.531"], "the reactants' complex": ["C -1.529 -0.256 0.717", "Si -2.041 0.559 -0.884", "H -3.321 -0.009 -1.388", "F 2.365 -0.192 0.233", "O 1.291 -1.668 -1.609", "O 1.379 2.161 -0.235", "O 1.658 -1.082 2.560", "H -1.360 -1.334 0.567", "H -2.309 -0.129 1.484", "H -0.596 0.192 1.092", "H -1.015 0.359 -1.943", "H -2.232 2.024 -0.709", "H 1.700 -1.094 -0.901", "H 0.587 -1.123 -1.988", "H 1.758 1.252 -0.069", "H 1.053 2.129 -1.146", "H 0.691 -1.054 2.559", "H 1.920 -0.735 1.660"], "saddle 1": ["C -0.978 0.462 -1.387", "Si -1.714 -1.042 -0.531", "H -1.407 -1.258 0.912", "F 0.262 -1.980 -0.655", "O -0.527 0.940 2.517", "O 2.377 -0.697 -0.152", "O 1.643 1.661 0.954", "H 0.070 0.335 -1.688", "H -1.579 0.701 -2.281", "H -1.046 1.331 -0.710", "H -2.025 -2.250 -1.339", "H -3.148 -0.530 -0.351", "H -0.872 0.148 2.073", "H 0.251 1.204 1.969", "H 2.830 -0.571 -0.999", "H 1.531 -1.213 -0.374", "H 1.948 0.812 0.535", "H 2.384 1.947 1.509"], "intermediate 1": ["C 0.057 -0.623 -1.600", "Si -0.884 -1.391 -0.150", "H -2.261 -0.736 -0.548", "F 0.759 -2.206 0.502", "O 2.184 -0.122 1.220", "O -2.041 1.953 0.017", "O 0.623 2.134 0.891", "H 0.080 0.473 -1.485", "H 1.091 -0.981 -1.700", "H -0.484 -0.834 -2.538", "H -1.393 -2.789 -0.278", "H -0.900 -0.749 1.199", "H 2.950 -0.078 0.629", "H 1.165 1.313 1.005", "H 1.692 -0.942 0.946", "H -2.197 1.011 -0.192", "H -1.109 1.983 0.334", "H 0.669 2.582 1.748"], "saddle 2": ["C 1.313 0.885 0.501", "Si 0.301 0.275 1.954", "H -0.040 -1.340 0.874", "F 0.520 1.559 3.046", "O -0.958 -1.131 -1.200", "O 1.172 -0.824 -2.769", "O -2.466 1.048 -0.942", "H 1.868 1.796 0.776", "H 0.659 1.124 -0.351", "H 2.032 0.121 0.168", "H 0.867 -0.799 2.804", "H -1.176 0.354 1.880", "H -1.452 -1.955 -1.329", "H -0.431 -1.255 0.013", "H 0.363 -0.962 -2.191", "H 1.790 -0.343 -2.199", "H -2.443 1.238 0.007", "H -1.921 0.212 -1.041"], "the products' complex": ["C 2.064 1.126 0.112", "Si 0.793 -0.167 0.637", "H -1.278 -2.972 1.394", "F 2.012 -1.268 1.355", "O -2.904 -0.686 -0.090", "O -0.351 1.084 -2.775", "O -0.634 0.763 -0.123", "H 3.064 0.949 0.536", "H 2.154 1.133 -0.989", "H 1.732 2.135 0.408", "H 0.177 -0.022 1.991", "H 0.422 -1.272 -0.295", "H -2.684 -1.472 0.431", "H -2.066 -0.146 -0.088", "H -1.846 -3.074 1.892", "H 0.587 1.283 -2.903", "H -0.791 1.625 0.292", "H -0.449 0.982 -1.787"], "held point 1": ["C 0.422 0.093 1.966", "Si -0.264 1.435 0.889", "H -0.309 -0.660 -1.285", "F -0.382 2.775 1.845", "O -0.671 0.991 -3.100", "O -1.748 -2.198 0.038", "O 2.103 -1.222 -1.083", "H -0.246 -0.081 2.826", "H 0.524 -0.849 1.407", "H 1.415 0.383 2.347", "H 0.630 1.853 -0.211", "H -1.646 1.206 0.420", "H -0.085 1.731 -2.879", "H -0.515 0.326 -2.357", "H -1.161 -1.571 -0.491", "H -1.477 -2.052 0.957", "H 1.123 -0.993 -1.155", "H 2.287 -1.167 -0.134"], "intermediate 2": ["C -1.313 -0.291 -1.481", "Si 0.261 -0.149 -2.434", "H 1.274 1.555 0.886", "F 1.370 -1.177 -1.786", "O -0.963 1.491 1.908", "O -0.605 -1.272 2.318", "O 1.895 -0.831 1.105", "H -2.068 0.379 -1.924", "H -1.165 -0.003 -0.429", "H -1.700 -1.322 -1.518", "H 0.873 1.196 -2.366", "H 0.121 -0.578 -3.845", "H -0.908 2.041 2.704", "H -0.032 1.550 1.491", "H -0.863 -0.325 2.259", "H 0.290 -1.265 1.908", "H 1.667 0.157 1.014", "H 1.867 -1.156 0.190"], "saddle 3": ["C -1.609 1.007 0.174", "Si -1.843 0.286 -1.508", "H 0.803 -0.682 2.511", "F -0.417 0.361 -2.328", "O 0.562 -2.364 0.517", "O 2.090 0.731 1.295", "O 2.053 -0.529 -1.047", "H -2.579 1.024 0.698", "H -0.903 0.408 0.769", "H -1.233 2.041 0.109", "H -2.209 -1.148 -1.485", "H -2.802 1.050 -2.338", "H 0.599 -1.782 1.317", "H 1.348 -0.134 -1.586", "H 1.602 1.570 1.289", "H 1.392 -0.009 1.954", "H 1.078 -1.847 -0.140", "H 2.069 0.015 -0.201"]}, "run_times": ["search by a learned potential (OrbMol-v2) plus a model of solvation, 2 runs (10 to 18 atoms): 170 to 907 s each on 16 vCPUs (Intel Xeon).", "convergence of saddles, with the descents to their ends, by B3LYP-D4 in C-PCM water, in PySCF, 5 runs (18 atoms): 308 to 518 s each on 4 vCPUs (AMD EPYC, Intel Xeon).", "relaxation of the lowest candidates by B3LYP-D4 in C-PCM water, in PySCF, 9 runs (2 to 18 atoms): 12 to 317 s each on 4 vCPUs (AMD EPYC, Intel Xeon).", "vibrations by B3LYP-D4 in C-PCM water, in PySCF, 8 runs (18 atoms): 114 to 241 s each on 16 vCPUs (AMD EPYC, Intel Xeon).", "def2-TZVPD single points in PySCF, in four functionals in SMD water, and in ωB97M-V also in C-PCM and a vacuum, 14 runs (2 to 18 atoms): 5 to 323 s each on 4 vCPUs (AMD EPYC, Intel Xeon).", "search by a learned potential (OrbMol-v2) plus a model of solvation, 4 runs (2 to 8 atoms): 11 to 22 s each on 4 vCPUs (AMD EPYC, Intel Xeon).", "vibrations by B3LYP-D4 in C-PCM water, in PySCF, 5 runs (2 to 10 atoms): 4 to 75 s each on 4 vCPUs (AMD EPYC, Intel Xeon)."]}